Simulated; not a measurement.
{"formula": "Zr2FeRh", "space_group": "P4/mmm", "property": "magnetic ground state among collinear orders", "method": {"name": "r²SCAN", "program": "dft", "known_error": "On metals of V to Ni other than oxides and halides in our tests, it told rightly whether a magnet has a net moment or is an antiferromagnet in 82 of 96, made strong magnets' net moments 14% too large on average, and gave moments to 13 of 22 that have no magnetic order. Its competing phases and elements may have used any of our builds. Put on one zero, their energies agreed within 0.13 meV per atom in nine of ten, but about one magnetic run in fifty ended in another state."}, "notes": ["The moments are spins alone, and a site's is that within a sphere whose radius is about 0.4 of its atom's shortest bond.", "r²SCAN puts the magnetic metals Cr, Fe and Co too low in energy beside many of their compounds, so one that has been made can seem unstable, most of all where that element is among its competing phases.", "Plain r²SCAN's moments in the antiferromagnetic metals that we tested were about right where the measured ones are large, but 1 to 2 μB too high where those are about 2 μB or less. Plain r²SCAN also gives moments, small or large, to many metals that have no magnetic order."], "caution": "Some of these results are doubtful; see the notes after them.", "structure": {"cell": {"a": 4.569, "c": 3.278}, "sites": [["Zr", "2e", 0, 0.5, 0.5], ["Fe", "1a", 0, 0, 0], ["Rh", "1c", 0.5, 0.5, 0]], "relaxed_in": "r²SCAN", "starting_structure": "a calculated one from the Alexandria database"}, "values": {"magnetic_order": "antiferromagnetic", "kind_of_order_is_decided_in_this_method": true, "net_moment_μB_per_formula_unit": 0.0, "site_moments_μB": {"Fe": [1.88, -1.88]}, "list_of_orders": [{"order": "the ground state's order (spins opposed in none of the Fe–Fe pairs at 3.28 Å and all at 4.57 Å)", "energy_meV_per_magnetic_atom": -39}, {"order": "parallel spins", "energy_meV_per_magnetic_atom": 0}, {"order": "spins opposed in half of the Fe–Fe pairs at 3.28 Å and none at 4.57 Å", "energy_meV_per_magnetic_atom": 40}, {"order": "spins opposed in all of the Fe–Fe pairs at 3.28 Å and none at 4.57 Å", "energy_meV_per_magnetic_atom": 41}]}, "ground_state": {"method": "r²SCAN", "program": "dft", "energy_above_hull_meV_per_atom": 69}, "notes_on_the_results": {"notes": ["By their coarse meshes of k-points, the list's energies can be several meV off.", "Spins are parallel out to 3.28 Å, and opposed in all of the Fe–Fe pairs at 4.57 Å and in all at 5.62 Å. The spins form alternating (110) layers, 3.2 Å apart.", "This is the lowest state found from 14 collinear starts. The list's distances and energies, per Fe, are from rougher runs with fewer k-points, on the structure relaxed from parallel spins. With the two compared states relaxed and with the full k-points, this state lies 36 meV per Fe below parallel spins. The list leaves out further states, from +58 up."]}}